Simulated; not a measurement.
{"material": "amorphous Si₇₁H₂₄B₅ at 1.995 g/cm³", "nominal_atomic_percent": {"B": 5.0, "H": 24.0, "Si": 71.0}, "how_its_cells_were_made": "Learned potentials (NEPs) cooled 6 melts of about 119 atoms (starting temperature 2100 to 2500 K) at 4.6 to 80 K/ps, at the stated density. Of several coolings of each, the amorphous one of lowest energy was annealed by the learned potential PET-MAD. The amorphous ones were 6 from NEP89. VASP, in r²SCAN+rVV10 without spin, then relaxed each glass's atoms at 0 K. Springs hindered gas molecules from forming while it was hot. The density is an input. So fast a quench leaves far more dangling bonds than a real film has, and the composition may really crystallise or unmix.", "caution": "Some of these results are doubtful; see the notes after them.", "cell": "Number 5 of 6. One cell's values scatter about the glass's.", "atoms_in_the_cell": {"B": 6, "H": 28, "Si": 83}, "structure": {"method": "A learned potential's quench, last relaxed in r²SCAN+rVV10 by our DFT code.", "cubic_cell_side_angstrom": 12.636, "positions_angstrom": {"B": [[10.2, 6.16, 10.73], [5.76, 5.07, 1.81], [2.02, 9.07, 10.2], [9.99, 6.2, 9.11], [2.65, 11.03, 5.56], [11.14, 5.04, 9.66]], "H": [[8.55, 0.78, 4.31], [1.72, 2.45, 11.36], [0.01, 11.36, 8.2], [4.21, 11.44, 9.89], [4.17, 12.12, 12.27], [1.85, 11.39, 4.74], [8.79, 11.8, 9.1], [11.36, 10.19, 9.89], [12.2, 5.55, 9.34], [5.83, 5.44, 0.64], [12.37, 11.04, 5.52], [2.12, 10.72, 6.62], [3.66, 0.04, 7.65], [10.61, 1.61, 0.42], [2.91, 1.7, 12.48], [0.51, 0.11, 6.18], [8.95, 12.46, 12.58], [11.1, 11.8, 1.56], [2.61, 12.46, 3.48], [1.7, 0.88, 8.22], [5.0, 2.34, 11.57], [1.15, 9.7, 9.63], [0.34, 0.43, 3.18], [9.77, 9.65, 11.31], [7.13, 1.77, 11.82], [2.54, 9.7, 11.08], [10.4, 0.32, 10.66], [11.31, 10.64, 12.25]], "Si": [[10.17, 12.25, 2.64], [4.44, 2.58, 8.66], [5.21, 8.61, 12.07], [4.38, 11.5, 0.97], [9.51, 7.49, 7.61], [7.67, 5.39, 2.36], [7.47, 3.49, 5.68], [9.52, 11.66, 7.79], [3.21, 2.09, 1.25], [6.38, 9.98, 8.21], [8.1, 7.16, 5.71], [11.94, 3.26, 2.53], [6.62, 10.46, 11.67], [3.69, 0.28, 2.6], [6.69, 9.25, 2.8], [11.71, 6.88, 2.67], [1.02, 7.39, 10.73], [12.09, 5.03, 6.18], [11.57, 7.39, 11.54], [0.5, 8.53, 3.56], [8.48, 5.47, 11.59], [3.35, 8.23, 8.93], [2.3, 3.44, 4.49], [6.0, 6.9, 6.85], [4.96, 3.56, 10.73], [7.69, 10.89, 6.55], [4.29, 6.17, 2.62], [8.6, 5.2, 4.46], [11.81, 9.75, 5.05], [11.03, 5.0, 3.98], [3.51, 9.28, 5.13], [6.16, 0.93, 8.7], [9.94, 10.14, 3.73], [0.68, 6.94, 6.85], [4.49, 8.5, 3.07], [10.22, 8.57, 1.99], [10.47, 4.64, 7.82], [4.02, 2.05, 5.25], [6.57, 6.34, 9.04], [11.64, 9.34, 0.26], [12.2, 1.24, 5.94], [2.52, 5.49, 1.14], [4.77, 6.99, 10.46], [5.69, 11.55, 9.81], [3.64, 5.26, 11.62], [4.73, 8.82, 7.12], [1.96, 7.51, 5.0], [6.66, 11.11, 1.29], [11.48, 10.47, 8.44], [11.37, 3.35, 10.74], [7.1, 4.31, 10.14], [8.4, 9.15, 11.06], [1.65, 3.52, 2.23], [5.25, 3.47, 6.65], [10.43, 1.17, 7.47], [7.25, 1.36, 4.78], [0.85, 3.15, 6.3], [11.72, 1.14, 3.61], [10.83, 3.09, 0.45], [3.9, 12.49, 6.19], [1.14, 9.01, 1.33], [5.4, 1.61, 3.46], [7.98, 9.41, 4.77], [7.84, 8.33, 9.0], [8.31, 0.16, 1.26], [7.99, 2.3, 9.35], [0.59, 6.79, 0.76], [3.15, 5.59, 4.52], [7.41, 7.44, 12.24], [3.53, 9.34, 1.07], [6.27, 0.08, 6.46], [8.94, 2.96, 7.36], [10.21, 1.55, 9.83], [7.25, 2.17, 0.63], [8.71, 4.01, 0.76], [4.23, 5.49, 6.52], [2.01, 2.34, 8.28], [2.57, 6.16, 8.1], [1.01, 3.14, 10.25], [1.86, 5.29, 10.14], [5.34, 3.1, 1.68], [8.06, 7.63, 1.81], [11.59, 8.55, 7.11]]}}, "density": {"method": "It's an input.", "g_per_cm3": 2.0}, "pressure": {"method": "The static pressure at that density, in r²SCAN+rVV10 by our DFT code.", "known_error": "It was within 1.5 GPa of VASP's in 19 films. It depends on the quench, and isn't a prediction of a deposited film's stress.", "gpa": 0.8}, "thermal_conductivity": {"method": "Calculated by the harmonic theory of Allen and Feldman, in r²SCAN+rVV10 without spin, by our plane-wave PAW DFT code. That relaxed the cell's atoms again at its volume, to 0.003 eV/Å, and found its force constants by perturbation theory, at 500 eV and the k-point (¼, ¼, ¼). They were interpolated to 4×4×4 wavevectors. The long-ranged forces of the Born charges are left out in this cell, where the filled and empty levels at that k-point, which may be a defect's, lie within 0.5 eV, and the levels there are smeared by 0.05 eV. A mode's diffusivity sums its couplings to the others by the heat flux, and we gave that sum's delta function a Gaussian's standard deviation of 1.2 meV, which is four spacings of the lower half of the modes. The modes have Bose–Einstein statistics, and the structure is frozen at every temperature. Anharmonicity, the long free paths of sound waves, any electrons' heat and a film's interfaces are left out.", "known_error": "It failed its check, and can read far too low. For 17 films of silicon nitride, silicon and carbon at room temperature, it gave a median 0.7 of the measured value, and 0.4 to 1.0 for eight in ten. It told them apart no better than one constant does. Hydrogenated silicon came out at a third of the measured value, and a bulk diamond-like carbon at under a tenth. Three carbon films read 0.8 to 1.5 at room temperature, and 0.4 to 0.9 at 100 K.", "at_300_k_w_per_m_k": 0.559, "along_x_y_and_z_at_300_k_w_per_m_k": [0.617, 0.5, 0.559], "by_temperature_w_per_m_k": {"100 K": 0.349, "150 K": 0.447, "200 K": 0.503, "250 K": 0.537, "300 K": 0.559, "400 K": 0.583, "500 K": 0.595, "600 K": 0.602}}, "notes_on_the_results": {"caution": ["Some or all of this glass's cells have partly unmixed, into domains about as wide as a cell. So the values can depend on the cell's size, and needn't be a uniform glass's."]}, "run_times": ["r²SCAN+rVV10 relaxation, perturbation theory and Allen–Feldman sums in our DFT code (117 atoms): 2,024 s on 16 vCPUs (AMD EPYC)."]}